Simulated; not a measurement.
{"formula": "ZrCoIrSn", "space_group": "F-43m", "property": "Bader charges", "method": {"name": "r²SCAN, with Bader's analysis of the density", "program": "our DFT code", "known_error": "In our tests on over 100 crystals, our DFT code's and VASP's mean charges of an element differed by 0.01 e in the median, and by about 0.3 e at most, in perchlorates, where our DFT code's match a calculation with all the electrons."}, "notes": ["A Bader charge is not an oxidation state: in a salt it's usually smaller, and in an alloy it also counts how the atoms share the space.", "Our own script averages the atoms' charges, and gives any maximum of the density on a bond between two like atoms of a non-metal or metalloid to those atoms.", "Electrons between the atoms, as in an electride, count as an atom's unless the density has a maximum there.", "The values leave out spin–orbit coupling.", "The remaining notes are on the crystal's structure and ground state.", "r²SCAN puts the magnetic metals Cr, Fe and Co too low in energy beside many of their compounds, so one that has been made can seem unstable, most of all where that element is among its competing phases.", "r²SCAN can give a metal moments that are too large, or that the real one lacks, and can choose the wrong order."], "values": {"mean_charges_e": {"Zr": 1.62, "Co": -0.15, "Ir": -1.76, "Sn": 0.29}, "mean_basin_volumes_Å3": {"Zr": 12.8, "Co": 13.6, "Ir": 22.7, "Sn": 17.5}}, "structure": {"cell": {"a": 6.435}, "sites": [["Zr", "4a", 0, 0, 0], ["Co", "4c", 0.25, 0.25, 0.25], ["Ir", "4d", 0.75, 0.75, 0.75], ["Sn", "4b", 0.5, 0.5, 0.5]], "relaxed_in": "r²SCAN", "starting_structure": "a calculated one from the Open Quantum Materials Database"}, "ground_state": {"method": "r²SCAN", "program": "our DFT code", "energy_above_hull_meV_per_atom": 35, "magnetic_order": "ferromagnetic"}, "run_times": {"this_property": ["Our DFT code, r²SCAN single point with Bader charges (4 atoms, 8×8×8 k-mesh, spin-polarised): 27 s on 4 vCPUs (Intel Xeon)."]}}